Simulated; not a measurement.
{"formula": "YCo3Ga2", "space_group": "P6/mmm", "property": "optical response and colour of a metal", "method": {"name": "r²SCAN", "program": "dft", "known_error": "In our tests on 21 metals, its reflectance near 633 nm missed the measured one by 4 percentage points in the median, but by 19 to 28 in copper, TiN and AuAl₂, and in an earlier test by 38 in VN."}, "notes": ["The spectrum is that of independent particles, without local fields or spin–orbit coupling. The free electrons' damping isn't calculated, but taken as 0.1 eV. The transitions between bands are smeared by 0.1 eV, and their lifetimes, which would smooth peaks and dips, are left out.", "A reflectance is a flat surface's at normal incidence, and the colour is that of its mirror reflection in daylight. They and ε are means over polarisations. The film is free-standing and has that mean ε, and the sunlight is AM1.5G. The sphere is far smaller than the wavelength, and a value for a range is a mean over photon energy.", "These are the figures of the magnetic order that is given, and can change much with that order. The plasma energy and colour can be far off if the moments are false.", "The lowest plasmon is taken as the first energy at which ε₁ rises through zero with an ε₂ under 2, or under 5 if that zero is sharp. The strongest peak of energy loss can lie far higher. Over 8 eV ε₁ often grazes zero, so the plasmon can be many eV wide, and another zero could have counted. Its energy hasn't been tested against measurement.", "The remaining notes are on the crystal's structure and ground state.", "A real form can lie above another if it is made at high pressure or temperature. DFT can also misrank two forms, as r²SCAN puts rutile above anatase, and hcp Co above bcc.", "r²SCAN puts the magnetic metals Cr, Fe and Co too low in energy beside many of their compounds, so one that has been made can seem unstable, most of all where that element is among its competing phases.", "r²SCAN can give a metal moments that are too large, or that the real one lacks, and can choose the wrong order."], "structure": {"cell": {"a": 8.781, "c": 3.992}, "sites": [["Y", "1a", 0, 0, 0], ["Y", "2d", "1/3", "2/3", 0.5], ["Co", "3f", 0.5, 0, 0], ["Co", "6l", 0.1856, 0.3712, 0], ["Ga", "6k", 0.3073, 0, 0.5]], "relaxed_in": "r²SCAN", "starting_structure": "a measured one from the Crystallography Open Database"}, "values": {"unscreened_plasma_energy_of_free_electrons_eV": 1.85, "least_unscreened_plasma_energy_over_polarisations_eV": 1.7, "polarisation_of_plasmon_and_onset": "along c", "lowest_plasmon_eV": 15.14, "interband_onset_eV": null, "reflectance_percent": {"450 nm": 51, "550 nm": 55, "633 nm": 53, "650 nm": 54}, "permittivity_at_633_nm": {"ε1": -0.21, "ε2": 19}, "interband_ε2": {"0.5 eV": 92, "0.75 eV": 52, "1 eV": 41, "1.25 eV": 30, "1.5 eV": 28, "2 eV": 20, "3 eV": 12, "5 eV": 8.3}, "plasmonic_quality_−ε1/ε2_at_633_nm": 0.01, "colour_CIELAB": {"L*": 79, "a*": -2, "b*": 3, "C*": 3}, "sunlight_absorbed_by_an_opaque_piece_percent": 42, "daylight_through_a_10_nm_film_percent": 24, "width_of_hyperbolic_range_eV": 0.0, "absorption_of_a_small_sphere_in_water_um2_per_um3": {"400 to 700 nm": 16, "700 to 1350 nm": 4.9}, "mean_interband_ε2_from_800_to_2500_nm": 43}, "ground_state": {"method": "r²SCAN", "program": "dft", "energy_above_hull_meV_per_atom": 76, "magnetic_order": "antiferromagnetic"}, "notes_on_the_results": {"notes": ["The free electrons' plasma energy is 1.85 eV (1.7 across c and 2.1 along c). The plasmon is given for light polarised along c, where the crystal conducts best. With the transitions between bands, the lowest plasmon lies at 15.14 eV, where that polarisation's ε₁ rises through zero and ε₂, with the free electrons' part, is 0.70.", "For light polarised along c, the ε₂ of the transitions between bands is already over 1 at 0.3 eV, the lowest energy that is looked at, so no onset is given. A clear window, in which it stays under 1 just above the plasmon, is looked for only where the plasmon lies under 5 eV.", "At 633 nm, by axis, ε is 1.3 + 18i across c and −3.2 + 22i along c. Depending on the polarisation, it reflects 51% across c and 58% along c, a contrast of 8 points by the unrounded values.", "The absorption of a small sphere of it in water has no strong, clear peak between 0.5 and 5 eV, but rises to 59 μm² per μm³ by 5 eV. The sphere's plasmon needs ε₁ near −3.5 and a small ε₂.", "From 2.97 eV to 3.76 eV, ε₁ is negative for one polarisation and positive for another, and that is the widest of several such stretches. But to count as hyperbolic it has to be larger in size than ε₂ in both, and no such range is 0.05 eV wide. Within that stretch it comes nearest at 3.44 eV, where ε is 1.5 + 11i across c and −3.8 + 9.6i along c.", "The remaining notes are on the crystal's structure and ground state.", "Another structure of this formula, one built by analogy with a form of TbCo₃Ga₂, in space group P-62m, lies 21 meV per atom below the crystal."]}, "run_times": {"this_property": ["r²SCAN single point with independent-particle optics (36 atoms, 252 k-points, 282 empty bands, spin-polarised): 8.6 h on 16 vCPUs (AMD EPYC)."]}}